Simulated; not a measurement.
{"material": "amorphous SiO₂/largely crystalline HfO₂ with an oxide layer of 75% V and 25% Lu", "family": "dipole layers between amorphous silica and largely crystalline hafnia", "design": {"dopant": "Lu", "codopant": "V", "share": 75}, "added_cations_1e14_per_cm2": {"Lu": 1.81, "V": 5.44}, "method": "Learned potentials made this structure. NEP89 quenched the two films, and PET-MAD relaxed them, and then, with every mass set to 25 u, melted the middle of the stack at 5000 K, held it at 3200 K for 4.5 ps, cooled it to 1400 K in 9 ps and then to 100 K, and relaxed it. r²SCAN at 500 eV (PAW, Γ point, dipole correction) then relaxed it for up to 12 steps, towards 0.12 eV/Å. Atoms tagged 0 stayed where the potentials put them, and those tagged 2 moved as one body. The undoped stacks' and crystalline oxides' values were calculated beforehand in the DFT code, with the same PAW files. A threshold shift is the vacuum step of a blank, which is the same stack with a layer of HfO₂, less this stack's.", "check_against_measurements": "This method missed its check: for six elements, differences between mean shifts were 0.32 V off, where 0.25 was allowed and predicting no change gives 0.44. That supports a large change's direction, and not its size. The other quantities are unchecked. No measured shift was compared for Lu. No measured shift was compared for V.", "limits": "There is no silicon channel, gate metal or fixed charge, and the layer was put at the interface by hand. The potentials have no explicit long-range electrostatics. PET-MAD's energies favour large dipoles more than r²SCAN's do, so it probably exaggerates differences between layers. The slab's free faces can set its gap. The melt's height is fixed by an assumed volume for each oxide, which the added thickness mostly repeats.", "note": "This is one small glass. Its step scatters from glass to glass by 0.6 to 1.2 V, depending on the layer, so only the mean of many is a prediction. A state's shares are as the DFT code divides it among the atoms, and another division would give other shares.", "zero_of_the_shifts": "The blank only adds HfO₂ to HfO₂, which should shift nothing, yet its vacuum step lies 0.26 ± 0.05 V from that of the stack with no layer, for an unknown cause. So the zero of these shifts is unsure by about that much, and those from the blank were mostly more negative than the measured ones. This layer's mean shift is negative from the blank and positive from the stack with no layer, so the calculation doesn't show which way it moves a threshold.", "threshold_shift_of_all_cells_V": {"mean": -0.112, "standard_error": 0.066, "cells": 127, "mean_from_the_stack_with_no_layer": 0.15}, "r2SCAN": {"vacuum_step_hafnia_less_silica_eV": -3.236, "slab_gap_eV": 0.451, "highest_filled_state_shares": {"Si": 0.04, "O": 0.83, "Hf": 0.0, "Lu": 0.13, "V": 0.0}, "lowest_empty_state_shares": {"Si": 0.0, "O": 0.21, "Hf": 0.03, "Lu": 0.0, "V": 0.76}, "threshold_shift_V": 1.762, "largest_force_left_eV_per_angstrom": 0.199, "dopants": {"Lu": {"effective_coordination_number": 4.86, "oxygen_bond_angstrom": 2.179, "share_of_its_oxygens_on_Si": 0.45, "share_of_its_oxygens_on_Hf": 0.45}, "V": {"effective_coordination_number": 3.76, "oxygen_bond_angstrom": 1.725, "share_of_its_oxygens_on_Si": 0.04, "share_of_its_oxygens_on_Hf": 0.74}}, "Si_O_Si_bridges": 45, "oxygens_on_one_Si": 6, "O_O_bonds": 0}, "structure_from_the_learned_potentials": {"cell_angstrom": [10.5, 10.5, 30.0], "elements": "Si Si O O O O O Si O O Si O O O Si O O O Si O O Si Si O O O O Si O O O O Si O Si O Si O Si O O O O O Si O Si Si Si O O Si Si O O O O O O Si O O O O O Si O Si Si O Si O O O O Hf O Hf Hf Hf O O O O O O Hf Hf Hf O O O Hf Hf Hf O O O O O Hf O O O O Hf Hf O O Hf O Hf O O O Hf Hf O O O Hf Hf O O Hf O Hf Hf O Hf O Hf O O O O O O O O O O O O O O O Lu V O V V O Lu O O O O O O V V V O O O O O O O", "tags": "00011101010000001100100100011011000111101101111110000000010110110001011022212212211211211212211211212222111122221212121212111122212211111111222211111111111111111111111111", "positions_angstrom": [[7.484, 8.54, 6.328], [7.099, 0.85, 6.316], [1.597, 6.34, 5.985], [8.38, 0.07, 11.591], [5.479, 4.267, 12.323], [2.969, 9.04, 17.275], [4.735, 9.194, 8.994], [1.607, 8.775, 11.699], [6.748, 2.186, 5.45], [0.384, 0.713, 11.012], [2.865, 2.581, 6.453], [6.34, 3.605, 7.56], [8.898, 7.745, 6.374], [1.711, 3.65, 6.016], [1.023, 4.974, 6.627], [5.766, 0.5, 7.216], [2.989, 5.294, 12.439], [8.05, 4.713, 12.057], [5.43, 6.338, 6.091], [4.28, 2.982, 5.813], [7.02, 2.4, 11.18], [6.027, 9.98, 8.466], [9.657, 0.68, 8.146], [9.843, 2.957, 11.53], [5.428, 6.012, 7.706], [2.886, 7.628, 7.942], [1.308, 4.886, 8.229], [3.912, 4.078, 11.966], [1.561, 6.182, 10.443], [9.919, 5.189, 6.435], [6.65, 0.295, 9.69], [0.229, 5.236, 12.526], [6.574, 5.019, 8.343], [10.076, 2.051, 8.941], [5.82, 3.424, 6.02], [1.608, 2.946, 10.243], [6.921, 0.748, 11.229], [3.234, 2.844, 12.882], [1.594, 6.004, 12.057], [6.456, 7.503, 5.662], [3.599, 1.204, 10.384], [9.776, 5.074, 10.065], [7.07, 8.876, 7.876], [1.7, 7.463, 12.68], [6.764, 3.983, 11.35], [6.543, 4.74, 9.921], [9.586, 4.545, 11.592], [2.653, 2.666, 14.464], [9.721, 10.093, 10.83], [3.097, 2.569, 8.052], [2.08, 8.963, 5.856], [1.762, 10.338, 6.687], [2.645, 7.499, 6.338], [8.332, 1.097, 7.336], [2.472, 10.2, 8.13], [7.482, 9.965, 5.516], [10.321, 6.966, 8.386], [2.474, 8.686, 10.302], [4.007, 6.961, 5.648], [0.514, 5.801, 9.302], [3.871, 3.749, 19.775], [2.395, 1.121, 5.932], [9.433, 9.998, 9.227], [3.913, 3.779, 10.378], [0.201, 0.15, 7.016], [9.241, 6.435, 7.265], [7.943, 5.784, 7.956], [0.224, 2.189, 10.424], [3.154, 8.936, 8.864], [10.479, 8.778, 11.364], [3.088, 2.534, 9.68], [5.884, 4.93, 5.364], [5.645, 4.14, 22.62], [5.647, 7.641, 22.613], [8.172, 0.647, 22.814], [5.767, 7.565, 20.452], [8.169, 7.645, 22.811], [4.388, 0.64, 24.197], [0.263, 0.689, 20.576], [9.638, 4.143, 24.209], [2.918, 7.637, 22.804], [1.916, 3.866, 15.223], [8.666, 9.536, 17.43], [0.398, 0.653, 22.616], [7.126, 4.388, 19.074], [1.574, 5.741, 20.847], [4.39, 4.138, 24.203], [7.934, 2.532, 19.055], [8.709, 5.914, 18.35], [5.678, 2.392, 24.577], [9.911, 7.686, 18.592], [0.394, 4.141, 22.626], [9.638, 7.644, 24.198], [2.931, 5.611, 19.242], [5.692, 4.385, 20.521], [3.239, 2.386, 24.632], [3.821, 9.489, 14.678], [0.682, 1.841, 16.686], [0.43, 9.395, 24.56], [10.121, 5.914, 16.826], [1.806, 9.391, 23.093], [0.396, 7.639, 22.615], [2.922, 0.644, 22.807], [3.239, 9.388, 24.618], [9.492, 2.28, 20.435], [2.827, 9.621, 19.239], [0.167, 4.064, 20.399], [7.688, 0.348, 19.404], [8.488, 5.898, 24.631], [9.642, 0.644, 24.201], [5.649, 0.651, 22.618], [1.802, 2.391, 23.106], [9.396, 0.943, 14.831], [5.678, 9.392, 24.565], [1.536, 2.417, 20.971], [7.054, 5.893, 23.102], [5.85, 0.538, 20.353], [8.17, 4.144, 22.823], [1.56, 3.853, 18.862], [3.24, 5.893, 24.629], [0.329, 7.569, 20.445], [7.057, 9.395, 23.101], [4.696, 9.213, 19.702], [9.618, 5.871, 20.319], [0.721, 4.192, 16.826], [6.649, 2.442, 20.937], [4.387, 7.638, 24.192], [1.802, 5.888, 23.105], [8.491, 9.394, 24.629], [5.294, 2.108, 16.591], [0.429, 5.895, 24.577], [7.054, 2.394, 23.108], [1.653, 9.449, 20.967], [1.658, 1.368, 14.282], [1.978, 7.677, 19.18], [9.705, 9.443, 20.299], [2.138, 5.775, 17.338], [5.098, 4.344, 16.573], [6.728, 9.326, 21.086], [1.533, 0.741, 19.014], [8.49, 2.393, 24.636], [5.678, 5.892, 24.569], [0.43, 2.39, 24.58], [2.919, 4.14, 22.82], [4.912, 6.281, 18.491], [6.868, 5.944, 21.052], [4.986, 7.391, 16.018], [1.012, 7.637, 17.062], [5.542, 5.948, 16.893], [9.576, 4.002, 18.52], [4.362, 9.123, 16.121], [2.842, 2.294, 19.27], [7.221, 6.022, 16.913], [3.788, 0.67, 12.39], [6.879, 2.428, 15.359], [3.357, 2.178, 17.726], [8.51, 1.797, 17.3], [5.967, 1.914, 18.536], [4.321, 6.088, 20.756], [3.985, 2.062, 15.118], [0.536, 0.698, 15.479], [8.556, 2.252, 15.681], [8.376, 9.214, 18.945], [7.375, 7.726, 19.058], [2.213, 9.939, 12.547], [5.284, 10.485, 16.635], [0.702, 9.591, 15.967], [3.818, 1.053, 20.075], [9.473, 3.645, 15.616], [5.807, 0.285, 12.252]]}, "structure_after_r2SCAN": {"cell_angstrom": [10.5, 10.5, 30.0], "elements": "Si Si O O O O O Si O O Si O O O Si O O O Si O O Si Si O O O O Si O O O O Si O Si O Si O Si O O O O O Si O Si Si Si O O Si Si O O O O O O Si O O O O O Si O Si Si O Si O O O O Hf O Hf Hf Hf O O O O O O Hf Hf Hf O O O Hf Hf Hf O O O O O Hf O O O O Hf Hf O O Hf O Hf O O O Hf Hf O O O Hf Hf O O Hf O Hf Hf O Hf O Hf O O O O O O O O O O O O O O O Lu V O V V O Lu O O O O O O V V V O O O O O O O", "tags": "00011101010000001100100100011011000111101101111110000000010110110001011022212212211211211212211211212222111122221212121212111122212211111111222211111111111111111111111111", "positions_angstrom": [[7.484, 8.54, 6.328], [7.099, 0.85, 6.316], [1.597, 6.34, 5.985], [8.474, 0.123, 11.56], [5.627, 4.46, 12.252], [4.26, 9.066, 17.009], [4.735, 9.194, 8.994], [1.646, 8.785, 11.769], [6.748, 2.186, 5.45], [0.494, 0.688, 10.95], [2.865, 2.581, 6.453], [6.34, 3.605, 7.56], [8.898, 7.745, 6.374], [1.711, 3.65, 6.016], [1.023, 4.974, 6.627], [5.766, 0.5, 7.216], [3.049, 5.163, 12.344], [8.183, 4.723, 12.073], [5.43, 6.338, 6.091], [4.28, 2.982, 5.813], [7.092, 2.438, 11.182], [6.027, 9.98, 8.466], [9.657, 0.68, 8.146], [9.959, 2.934, 11.548], [5.428, 6.012, 7.706], [2.886, 7.628, 7.942], [1.308, 4.886, 8.229], [4.119, 4.088, 11.841], [1.614, 6.238, 10.396], [9.919, 5.189, 6.435], [6.682, 0.31, 9.675], [0.344, 5.236, 12.501], [6.574, 5.019, 8.343], [10.076, 2.051, 8.941], [5.82, 3.424, 6.02], [1.692, 2.943, 10.26], [7.013, 0.786, 11.191], [3.78, 2.744, 12.768], [1.704, 5.973, 11.988], [6.456, 7.503, 5.662], [3.649, 1.167, 10.304], [9.851, 5.048, 10.068], [7.07, 8.876, 7.876], [1.858, 7.417, 12.654], [6.904, 4.033, 11.334], [6.644, 4.757, 9.913], [9.703, 4.524, 11.588], [3.861, 2.65, 14.419], [9.8, 10.09, 10.812], [3.097, 2.569, 8.052], [2.08, 8.963, 5.856], [1.762, 10.338, 6.687], [2.645, 7.499, 6.338], [8.332, 1.097, 7.336], [2.472, 10.2, 8.13], [7.482, 9.965, 5.516], [10.321, 6.966, 8.386], [2.561, 8.794, 10.386], [4.007, 6.961, 5.648], [0.541, 5.819, 9.285], [5.155, 3.778, 19.428], [2.395, 1.121, 5.932], [9.479, 9.981, 9.223], [4.059, 3.745, 10.276], [0.201, 0.15, 7.016], [9.241, 6.435, 7.265], [7.943, 5.784, 7.956], [0.3, 2.178, 10.394], [3.154, 8.936, 8.864], [10.532, 8.775, 11.404], [3.151, 2.522, 9.65], [5.884, 4.93, 5.364], [6.94, 4.157, 22.341], [6.942, 7.657, 22.335], [9.467, 0.664, 22.535], [7.038, 7.586, 20.173], [9.464, 7.662, 22.532], [5.683, 0.657, 23.918], [1.561, 0.722, 20.301], [10.933, 4.16, 23.93], [4.213, 7.654, 22.526], [3.032, 3.79, 15.153], [9.836, 9.568, 17.229], [1.693, 0.67, 22.337], [8.357, 4.401, 18.791], [2.87, 5.753, 20.566], [5.685, 4.155, 23.924], [9.177, 2.538, 18.756], [9.914, 5.95, 18.138], [6.973, 2.409, 24.298], [11.128, 7.736, 18.381], [1.689, 4.157, 22.347], [10.933, 7.66, 23.919], [4.214, 5.624, 18.953], [6.954, 4.387, 20.252], [4.534, 2.403, 24.353], [4.733, 9.334, 14.366], [1.621, 1.842, 16.564], [1.725, 9.412, 24.281], [11.302, 5.956, 16.634], [3.102, 9.408, 22.814], [1.691, 7.656, 22.337], [4.217, 0.66, 22.528], [4.534, 9.405, 24.339], [10.783, 2.286, 20.132], [4.114, 9.644, 18.954], [1.446, 4.058, 20.144], [8.996, 0.416, 19.163], [9.784, 5.915, 24.352], [10.937, 0.661, 23.922], [6.944, 0.667, 22.339], [3.098, 2.407, 22.827], [10.662, 1.002, 14.503], [6.973, 9.408, 24.286], [2.823, 2.431, 20.726], [8.349, 5.91, 22.824], [7.114, 0.574, 20.053], [9.465, 4.16, 22.544], [2.807, 3.79, 18.593], [4.535, 5.91, 24.35], [1.611, 7.594, 20.176], [8.352, 9.412, 22.822], [5.978, 9.248, 19.442], [10.918, 5.871, 20.064], [1.835, 4.202, 16.65], [7.933, 2.471, 20.663], [5.682, 7.655, 23.914], [3.097, 5.904, 22.826], [9.786, 9.411, 24.35], [6.73, 2.128, 16.205], [1.724, 5.912, 24.298], [8.349, 2.411, 22.829], [2.957, 9.474, 20.693], [3.15, 1.167, 14.523], [3.228, 7.714, 18.904], [10.998, 9.486, 20.06], [3.325, 5.768, 17.127], [6.465, 4.414, 16.347], [8.05, 9.342, 20.784], [2.83, 0.77, 18.725], [9.786, 2.41, 24.358], [6.973, 5.909, 24.29], [1.725, 2.407, 24.301], [4.214, 4.156, 22.541], [6.117, 6.414, 18.174], [8.147, 5.954, 20.772], [6.225, 7.454, 15.674], [2.216, 7.631, 16.83], [6.808, 6.04, 16.602], [10.794, 4.0, 18.263], [5.523, 9.141, 15.726], [4.124, 2.299, 18.921], [8.478, 6.168, 16.681], [3.876, 0.49, 12.236], [8.132, 2.516, 14.734], [4.687, 2.148, 17.413], [9.34, 1.924, 16.864], [7.18, 1.884, 18.29], [5.616, 6.084, 20.471], [5.364, 2.445, 14.86], [1.674, 0.665, 15.381], [9.746, 2.334, 15.248], [9.622, 9.236, 18.751], [8.635, 7.722, 18.827], [2.155, 9.922, 12.746], [6.474, 10.565, 16.076], [1.77, 9.617, 16.002], [5.082, 1.078, 19.788], [10.632, 3.74, 15.324], [5.927, 0.292, 12.231]]}, "run_times": ["melt and quench of 2 cells with the learned potential PET-MAD, 64 runs (170 atoms): 2,165 to 5,495 s each on 4 vCPUs (AMD EPYC, Intel Xeon).", "r²SCAN relaxation, 128 runs (170 atoms): 115 to 897 s each on 16 vCPUs (AMD EPYC, Intel Xeon).", "HSE06 single point, 4 runs (170 atoms): 672 to 1,406 s each on 16 vCPUs (AMD EPYC, Intel Xeon)."]}